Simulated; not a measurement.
{"formula": "Sc5Ge1.5Ga1.5", "space_group": "P6_3/mcm", "property": "random alloy", "of": {"alloy": "Sc5(Ge1-xGax)3", "x": 0.5}, "method": {"name": "r²SCAN on a special quasirandom cell of 64 atoms, at 0 K and without the entropy of mixing", "program": "The DFT code, and icet 4.0 for the arrangement", "known_error": "We have no test on such alloys, and in our tests on eight alloys of two metals, the mixing energy missed the measured or fitted one by 17 meV per atom on average, and by 48 in Cu–Au."}, "notes": ["Neither end member was found to have moments, and the cell was calculated without spin."], "caution": "Some of these results are doubtful; see the notes after them.", "values": {"mixing_energy_meV_per_atom": -10.1, "interaction_parameter_eV_per_shared_site": -0.108, "formation_energy_eV_per_atom": -0.763, "density_g_per_cm3": 4.43, "volume_Å3_per_atom": 20.55, "volume_above_vegards_law_percent": 0.0}, "structure": {"cell": {"a": 7.971, "c": 5.976}, "sites": [["Sc", "4d", "1/3", "2/3", 0], ["Sc", "6g", 0.2409, 0, 0.25], [{"Ge": 0.5, "Ga": 0.5}, "6g", 0.6028, 0, 0.25]], "relaxed_in": "r²SCAN", "starting_structure": "one between the relaxed Sc5Ge3 and Sc5Ga3, both begun in the structure of Sc5Ge3, which is a calculated one from the Materials Project"}, "ground_state": {"method": "r²SCAN", "program": "dft", "energy_above_hull_meV_per_atom": 0}, "notes_on_the_results": {"notes": ["By a learned potential, Sc5Ga3 would distort in this structure and gain 10 meV per atom. Its energy and volume leave that out, while the alloy's cell was free to distort, so the mixing energy may be too low, and the departure from Vegard's law may be the distortion's.", "Among measured and predicted phases the hull is of Sc5Ge3 (P6_3/mcm), Sc3Ga2 (I4/mcm) and Sc2Ga (P6_3/mmc), and lies 9 meV per atom below the end members in this structure, from which the mixing energy is taken. The alloy lies below that hull.", "The mixing energy takes the end members on the cell's own k-points, and would be −10.1 meV per atom with them on their usual meshes. In our tests on small cells of metals, the k-points left errors of up to 4 meV per atom in the mixing energy.", "The structure is the supercell's average, in Sc5Ge3's symmetry, and the atoms lie up to 0.22 Å from its sites. A learned potential took the relaxation's first steps, and DFT finished it.", "The formation energy is relative to hcp Sc (ferromagnetic in r²SCAN, unlike the real metal; the moments lower that metal by about 40 meV per Sc atom), diamond Ge and α-Ga.", "Another structure of this formula, one built by analogy with a form of Sc₁₀Ga₃Sb₃, in space group P-62m, lies 1 meV per atom above the crystal, which counts as a tie, and has nearly the same volume."]}, "run_times": {"this_property": ["r²SCAN single point, 8 runs (16 atoms): from 24 s (6×6×6 k-mesh, light settings) to 61 s (150 k-points, spin-polarised, light settings) on 4 vCPUs, summing to 5.3 min.", "r²SCAN single point, 4 runs: from 6 s (16 atoms, 150 k-points, light settings) to 38 s (32 atoms, 108 k-points, spin-polarised, light settings) on 16 vCPUs, summing to 79 s.", "r²SCAN single point (16 atoms, 150 k-points, spin-polarised, light settings): 3 s on one H100 GPU.", "r²SCAN relaxation (16 atoms, 175 k-points, 5 steps): 30 s on 4 vCPUs (Intel Xeon Platinum 8259CL).", "r²SCAN single point with band energies (16 atoms, 175 k-points, bands at 92 k-points): 54 s on 4 vCPUs (Intel Xeon Platinum 8259CL).", "The learned potential PET-MAD, first guess at the structure, which DFT may not use (16 atoms): 9 s on 4 vCPUs (AMD EPYC).", "r²SCAN single point, 9 runs (16 atoms): from 26 s (150 k-points, light settings) to 94 s (150 k-points, spin-polarised, light settings) on 4 vCPUs (Intel Xeon), summing to 8.2 min.", "r²SCAN single point, 12 runs: from 24 s (16 atoms, 150 k-points, spin-polarised, light settings) to 4.5 min (64 atoms, 84 k-points) on 16 vCPUs, summing to 17 min.", "r²SCAN relaxation, 3 runs: from 27 s (16 atoms, 150 k-points, spin-polarised, 5 steps) to 8.6 min (64 atoms, 40 k-points, 6 steps) on 16 vCPUs (Intel Xeon), summing to 9.9 min.", "r²SCAN single point with band energies (16 atoms, 175 k-points, bands at 78 k-points): 18 s on 16 vCPUs (Intel Xeon).", "The learned potential PET-MAD, relaxations of the shaken end members, with the choice of their supercell (64 atoms): 54 s on 4 vCPUs (AMD EPYC).", "icet and the learned potential PET-MAD, search for a special quasirandom structure, and its relaxation to start DFT from (64 atoms): 44 s on 4 vCPUs (Intel Xeon).", "Together these used 8.7 vCPU-hours and 3 s of an H100.", "Its runs, timed or not, include those on its pure end members."]}}